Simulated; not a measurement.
{"formula": "MgV5O12", "space_group": "P1", "property": "band gap", "method": {"name": "HSE06, without phonons or spin–orbit coupling", "program": "dft", "known_error": "In our tests on seven magnetic oxides of Ti or V, HSE06's gap was 0.9 to 2.2 eV wider than the measured one."}, "notes": ["The least direct gap is taken within one spin.", "HSE06 can hold up moments and open a false gap in a compound that is really a metal, as many with one d electron or a mixed valence are.", "Coordinates of k are in the reciprocal axes of the conventional cell.", "The remaining notes are on the crystal's structure and ground state.", "r²SCAN+U can choose the wrong magnetic order, or give one to a crystal that really has none."], "caution": "The crystal's structure or ground state is in some doubt; see the notes after the results.", "structure": {"cell": {"a": 5.759, "b": 6.67, "c": 6.745, "alpha": 84.28, "beta": 74.38, "gamma": 75.24}, "sites": [["Mg", "1a", 0.0014, 0.0008, -0.0016], ["V", "1a", 0.4837, 0.834, 0.169], ["V", "1a", 0.4938, 0.3068, 0.2851], ["V", "1a", 0.5095, 0.7052, 0.6919], ["V", "1a", 0.9874, 0.1233, 0.4794], ["V", "1a", 0.9986, 0.5306, 0.8773], ["O", "1a", 0.0078, 0.3043, 0.9966], ["O", "1a", 0.1411, 0.9598, 0.2598], ["O", "1a", 0.2046, 0.2917, 0.4307], ["O", "1a", 0.3023, 0.5413, 0.7406], ["O", "1a", 0.4031, 0.8795, 0.8806], ["O", "1a", 0.4737, 0.5435, 0.1648], ["O", "1a", 0.5272, 0.8139, 0.4586], ["O", "1a", 0.6074, 0.1016, 0.1224], ["O", "1a", 0.6916, 0.274, 0.4471], ["O", "1a", 0.8069, 0.5593, 0.7058], ["O", "1a", 0.8736, 0.7256, 0.0451], ["O", "1a", 0.9925, 0.9945, 0.7007]], "relaxed_in": "r²SCAN+U (U = 1 eV on V)", "starting_structure": "a calculated one from the Materials Project"}, "values": {"band_gap_eV": 1.7, "gap_type": "indirect", "valence_top_at": "zone-boundary point k = (0, 0, 0.5)", "conduction_bottom_at": "zone-boundary point k = (0.5, 0, 0.5)", "least_direct_gap_eV": 1.77, "least_direct_gap_at": "zone-boundary point k = (0.5, 0, 0.5)", "sizes_of_the_largest_moments_within_atomic_spheres_μB": {"V": 1.48}}, "ground_state": {"method": "r²SCAN+U", "program": "dft", "energy_above_hull_meV_per_atom": 39, "band_gap_eV": 0.57, "magnetic_order": "ferromagnetic", "kind_of_order_is_decided_in_this_method": false}, "notes_on_the_results": {"notes": ["Both edges belong to the majority spin.", "The remaining notes are on the crystal's structure and ground state.", "The magnetic order is undecided, since the lowest states are too close to rank with confidence.", "The gap depends on the order: in r²SCAN+U and on the same k-points, another state, with opposed spins and no net moment, has a gap that is 0.06 eV wider."]}, "run_times": {"this_property": ["HSE06 single point with band energies (18 atoms, 36 k-points, bands at 3 k-points, spin-polarised): 6.6 min on 16 vCPUs (AMD EPYC)."]}}